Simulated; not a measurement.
{"material": "amorphous Zr₀.₆Al₀.₄O₁.₈ on monolayer WS₂", "family": "amorphous insulators on monolayer channels", "design": {"channel": "WS2", "host": "Zr", "guest": "Al", "share": 0.4, "nitrogen": 0}, "what": "one cell of amorphous Zr₀.₆Al₀.₄O₁.₈", "formula": "Al16Zr24O72", "method": "Quenched from the melt with the learned potential PET-MAD, which also gave the vibrations, and relaxed with its cell in r²SCAN (our DFT code). The gap with vibrations is from one snapshot, so its difference from the gap at rest is noisy. A gap is at Γ. It passes over one filled level for every 20 anions, and up to as many empty ones that are spread over fewer than ten atoms. The optical permittivity is from r²SCAN in VASP.", "check_against_measurements": {"summary": "This method failed its check, against 20 barriers for holes by photoemission on MoS₂ and WS₂ of one or more layers. A change of insulator was 1.31 eV off (root mean square), where 0.5 was allowed and predicting no change gives 1.28. The values were 1.0 eV off, and the worst, one each of TiO₂ and ZnO, 2.5 eV. Three changes of channel on silica were 0.95 eV off, against 0.57. Six conduction edges by internal photoemission were from 0.4 eV too low to 1.4 eV too high. These figures are from before hydrogen was tethered to the anions in the melt. The channel's gap, which the barrier for electrons subtracts, is unchecked, as are the density, the permittivity and the bonds.", "properties": {}}, "caveats": ["By our own rule, a cell is partly crystallised if its cations' strongest Bragg peak is over half a perfect crystal's. Glassy ones have 0.15 to 0.4 of it, and some lie between.", "The hybrid's gaps of these glasses can miss those of real films by about 2 eV either way. Silica's is 9.9 eV against a measured 8.9 (Afanas'ev and Stesmans, 2000)."], "quench_ps": 14.1, "partly_crystallised": false, "density_g_cm3": 4.353, "optical_permittivity_zz": 3.725, "gap_ev": {"r2scan": 4.447, "hse06": 5.55, "dielectric_dependent_pbe0": 6.503, "dielectric_dependent_pbe0_with_vibrations": 6.147}, "cations": {"Al": {"anions_around": 4.625, "median_bond_angstrom": 1.798}, "Zr": {"anions_around": 6.542, "median_bond_angstrom": 2.134}}, "largest_force_left_ev_angstrom": 0.05, "structure_from_learned_potential": {"lattice_angstrom": [[11.357, 0.0, 0.0], [0.0, 11.357, 0.0], [0.0, 0.0, 11.357]], "sites_fractional": [["O", 0.7173, 0.8962, 0.7992], ["O", 0.5262, 0.2277, 0.2506], ["O", 0.7099, 0.6836, 0.6821], ["Zr", 0.1755, 0.4135, 0.2405], ["Al", 0.0421, 0.2372, 0.7169], ["O", 0.4726, 0.7504, 0.78], ["O", 0.0453, 0.3039, 0.2719], ["Zr", 0.3427, 0.7162, 0.1547], ["Al", 0.3767, 0.4661, 0.9835], ["O", 0.3088, 0.1167, 0.0604], ["Al", 0.8207, 0.4036, 0.8228], ["O", 0.516, 0.7605, 0.1404], ["O", 0.8431, 0.312, 0.9672], ["Al", 0.817, 0.6013, 0.6069], ["Al", 0.1178, 0.5807, 0.9844], ["Al", 0.5054, 0.5951, 0.3992], ["Zr", 0.8707, 0.948, 0.8928], ["O", 0.2272, 0.4609, 0.4282], ["Zr", 0.8857, 0.2807, 0.3273], ["O", 0.5143, 0.9758, 0.8886], ["O", 0.0791, 0.9053, 0.8895], ["O", 0.6437, 0.69, 0.9622], ["Zr", 0.8748, 0.9668, 0.1847], ["Zr", 0.4079, 0.2647, 0.1277], ["O", 0.493, 0.1611, 0.7504], ["O", 0.0371, 0.1393, 0.8478], ["O", 0.1027, 0.1199, 0.6392], ["Al", 0.8061, 0.8179, 0.6946], ["O", 0.5101, 0.6692, 0.541], ["O", 0.2449, 0.5032, 0.906], ["O", 0.9264, 0.7166, 0.6138], ["O", 0.3054, 0.4162, 0.1172], ["O", 0.7677, 0.9258, 0.3431], ["O", 0.2419, 0.8381, 0.2455], ["O", 0.3425, 0.8613, 0.0204], ["Zr", 0.2017, 0.9624, 0.0207], ["Zr", 0.2049, 0.5057, 0.7325], ["O", 0.3993, 0.3209, 0.9038], ["O", 0.8978, 0.085, 0.0374], ["O", 0.7292, 0.3754, 0.4192], ["O", 0.0676, 0.7417, 0.3983], ["Al", 0.8985, 0.1868, 0.8983], ["O", 0.8855, 0.2227, 0.5035], ["O", 0.5407, 0.8479, 0.3779], ["O", 0.8281, 0.8548, 0.0372], ["O", 0.9784, 0.9547, 0.4717], ["Zr", 0.5067, 0.353, 0.7523], ["Zr", 0.0551, 0.7702, 0.733], ["O", 0.9774, 0.6457, 0.0694], ["O", 0.104, 0.3736, 0.7089], ["Zr", 0.8893, 0.7941, 0.4313], ["O", 0.7851, 0.2906, 0.1749], ["O", 0.1745, 0.6401, 0.6123], ["O", 0.6492, 0.1188, 0.4164], ["O", 0.5185, 0.9309, 0.6112], ["Al", 0.2978, 0.9195, 0.3628], ["Al", 0.3124, 0.1488, 0.3711], ["O", 0.8271, 0.4623, 0.6646], ["Al", 0.1166, 0.0163, 0.7731], ["O", 0.3844, 0.2404, 0.4715], ["O", 0.8045, 0.622, 0.4532], ["Zr", 0.5631, 0.2873, 0.4106], ["O", 0.7589, 0.5572, 0.1047], ["O", 0.8869, 0.4702, 0.2752], ["O", 0.4185, 0.6173, 0.0125], ["O", 0.164, 0.597, 0.2608], ["O", 0.9359, 0.9339, 0.7227], ["O", 0.6825, 0.337, 0.7908], ["O", 0.0747, 0.4497, 0.0761], ["O", 0.872, 0.5186, 0.9087], ["Zr", 0.5855, 0.5879, 0.1085], ["Zr", 0.895, 0.4407, 0.0927], ["Zr", 0.8157, 0.0467, 0.4808], ["Zr", 0.0681, 0.7463, 0.1998], ["O", 0.7751, 0.8805, 0.5537], ["O", 0.9033, 0.7913, 0.2514], ["Al", 0.4739, 0.8224, 0.5141], ["Zr", 0.824, 0.6812, 0.9759], ["O", 0.3804, 0.6417, 0.3215], ["Al", 0.5569, 0.6533, 0.6961], ["O", 0.0924, 0.631, 0.8332], ["Al", 0.1099, 0.0014, 0.5389], ["O", 0.761, 0.105, 0.8813], ["O", 0.2532, 0.0395, 0.8526], ["O", 0.1528, 0.9051, 0.6574], ["Al", 0.3434, 0.3889, 0.5013], ["Zr", 0.4069, 0.1192, 0.8987], ["O", 0.4031, 0.0288, 0.3191], ["Zr", 0.2174, 0.6527, 0.4335], ["O", 0.8891, 0.7584, 0.8301], ["O", 0.5395, 0.1799, 0.0207], ["O", 0.4723, 0.4464, 0.4305], ["O", 0.2795, 0.2538, 0.2641], ["O", 0.8871, 0.1052, 0.3034], ["O", 0.1883, 0.6998, 0.0596], ["O", 0.7346, 0.1122, 0.6347], ["Zr", 0.5001, 0.8017, 0.9378], ["O", 0.6917, 0.029, 0.1535], ["O", 0.3201, 0.8146, 0.4745], ["O", 0.3457, 0.4164, 0.6529], ["Zr", 0.7112, 0.1756, 0.055], ["Zr", 0.7591, 0.2938, 0.6158], ["Al", 0.7601, 0.5178, 0.3478], ["O", 0.5302, 0.5208, 0.7638], ["O", 0.518, 0.4275, 0.0734], ["O", 0.059, 0.9243, 0.1363], ["Zr", 0.6069, 0.0194, 0.7258], ["O", 0.8943, 0.2722, 0.7547], ["O", 0.2117, 0.0375, 0.4259], ["O", 0.6226, 0.5736, 0.2978], ["O", 0.5846, 0.3076, 0.5897], ["Zr", 0.5911, 0.9927, 0.3041]]}, "structure_after_r2scan": {"lattice_angstrom": [[11.325, -0.258, 0.116], [-0.258, 11.183, -0.003], [0.116, -0.003, 11.371]], "sites_fractional": [["O", 0.709, 0.8878, 0.8048], ["O", 0.5172, 0.2614, 0.2444], ["O", 0.6979, 0.668, 0.6915], ["Zr", 0.1819, 0.4136, 0.2241], ["Al", 0.0417, 0.2397, 0.7172], ["O", 0.4755, 0.7538, 0.7997], ["O", 0.0274, 0.3183, 0.2256], ["Zr", 0.3455, 0.727, 0.1615], ["Al", 0.4009, 0.4813, 0.9587], ["O", 0.3014, 0.1105, 0.0571], ["Al", 0.8246, 0.4012, 0.8251], ["O", 0.5169, 0.8138, 0.168], ["O", 0.8426, 0.3102, 0.9696], ["Al", 0.8081, 0.5975, 0.6102], ["Al", 0.135, 0.5927, 0.9778], ["Al", 0.5132, 0.618, 0.4042], ["Zr", 0.8693, 0.9455, 0.8915], ["O", 0.2317, 0.4587, 0.4201], ["Zr", 0.8807, 0.2812, 0.3199], ["O", 0.5192, 0.9863, 0.8919], ["O", 0.0719, 0.9011, 0.8838], ["O", 0.6512, 0.6999, 0.9881], ["Zr", 0.8769, 0.9645, 0.1819], ["Zr", 0.4047, 0.2717, 0.1165], ["O", 0.4934, 0.1613, 0.7468], ["O", 0.0368, 0.1402, 0.8459], ["O", 0.1018, 0.1251, 0.6365], ["Al", 0.7984, 0.8141, 0.6965], ["O", 0.4876, 0.6571, 0.5699], ["O", 0.2645, 0.5265, 0.8995], ["O", 0.9169, 0.7182, 0.6135], ["O", 0.3137, 0.4245, 0.1042], ["O", 0.7594, 0.9121, 0.3403], ["O", 0.2373, 0.8334, 0.262], ["O", 0.3553, 0.8687, 0.0248], ["Zr", 0.2008, 0.9483, 0.0149], ["Zr", 0.2166, 0.5132, 0.7282], ["O", 0.3938, 0.3123, 0.9007], ["O", 0.9, 0.0833, 0.0349], ["O", 0.7325, 0.3725, 0.415], ["O", 0.0589, 0.7272, 0.3977], ["Al", 0.8997, 0.1856, 0.9018], ["O", 0.8849, 0.2237, 0.4965], ["O", 0.5461, 0.7991, 0.4026], ["O", 0.8382, 0.8497, 0.0379], ["O", 0.9713, 0.9559, 0.4672], ["Zr", 0.5055, 0.3473, 0.7458], ["Zr", 0.0494, 0.7689, 0.7297], ["O", 0.9785, 0.6406, 0.0765], ["O", 0.1106, 0.3777, 0.7166], ["Zr", 0.8841, 0.7918, 0.4327], ["O", 0.7771, 0.2838, 0.1784], ["O", 0.1715, 0.6371, 0.6067], ["O", 0.6447, 0.1109, 0.4003], ["O", 0.5135, 0.9322, 0.6179], ["Al", 0.2952, 0.9184, 0.3758], ["Al", 0.3166, 0.1484, 0.3617], ["O", 0.8387, 0.4611, 0.6644], ["Al", 0.1146, 0.0183, 0.77], ["O", 0.3849, 0.2433, 0.4643], ["O", 0.7918, 0.6195, 0.459], ["Zr", 0.5651, 0.2766, 0.4065], ["O", 0.76, 0.5376, 0.0974], ["O", 0.8876, 0.4793, 0.2745], ["O", 0.4325, 0.6328, 0.0339], ["O", 0.1717, 0.5974, 0.249], ["O", 0.93, 0.935, 0.7211], ["O", 0.679, 0.3484, 0.7896], ["O", 0.0907, 0.4586, 0.0594], ["O", 0.886, 0.5171, 0.9065], ["Zr", 0.5929, 0.5785, 0.1161], ["Zr", 0.9129, 0.4387, 0.0951], ["Zr", 0.8006, 0.045, 0.4727], ["Zr", 0.0657, 0.745, 0.2053], ["O", 0.7665, 0.8774, 0.5563], ["O", 0.9011, 0.7885, 0.2532], ["Al", 0.4647, 0.8116, 0.5371], ["Zr", 0.8311, 0.6726, 0.9806], ["O", 0.3838, 0.6436, 0.3206], ["Al", 0.5424, 0.6429, 0.7196], ["O", 0.1005, 0.6383, 0.8317], ["Al", 0.1011, 0.0062, 0.536], ["O", 0.7596, 0.1008, 0.8818], ["O", 0.2519, 0.0328, 0.8468], ["O", 0.1459, 0.908, 0.6508], ["Al", 0.3531, 0.3969, 0.4914], ["Zr", 0.4028, 0.1197, 0.8982], ["O", 0.4115, 0.0201, 0.327], ["Zr", 0.2156, 0.6486, 0.4278], ["O", 0.8818, 0.7534, 0.8278], ["O", 0.5365, 0.18, 0.0227], ["O", 0.4863, 0.4571, 0.4287], ["O", 0.2726, 0.2508, 0.2563], ["O", 0.8872, 0.1025, 0.3009], ["O", 0.1889, 0.7239, 0.0572], ["O", 0.7296, 0.1148, 0.6295], ["Zr", 0.5158, 0.8152, 0.9509], ["O", 0.6909, 0.0176, 0.1516], ["O", 0.3171, 0.8118, 0.4836], ["O", 0.3536, 0.4195, 0.6456], ["Zr", 0.7059, 0.1691, 0.0567], ["Zr", 0.7631, 0.297, 0.6109], ["Al", 0.7583, 0.5181, 0.3468], ["O", 0.4976, 0.5183, 0.8123], ["O", 0.5257, 0.4292, 0.0527], ["O", 0.0626, 0.9241, 0.138], ["Zr", 0.6087, 0.0188, 0.7308], ["O", 0.893, 0.2699, 0.7551], ["O", 0.2102, 0.0393, 0.4244], ["O", 0.6293, 0.5839, 0.2953], ["O", 0.5892, 0.3152, 0.587], ["Zr", 0.5846, 0.9382, 0.2908]]}, "run_times": ["r²SCAN and HSE06 on the channel in our DFT code, 2 runs (3 to 12 atoms): 22 to 28 s each on 16 vCPUs (AMD EPYC, Intel Xeon).", "melt, quench and vibrations of the glass with PET-MAD, 6 runs (112 atoms): 2,454 to 3,212 s each on 4 vCPUs (AMD EPYC).", "r²SCAN relaxation of the glass in our DFT code, 6 runs (112 atoms): 98 to 473 s each on 16 vCPUs (AMD EPYC, Intel Xeon).", "levels of the glass in our DFT code, once with HSE06 and twice with dielectric-dependent PBE0, 6 runs (112 atoms): 279 to 484 s each on 16 vCPUs (AMD EPYC, Intel Xeon).", "melt and quench of the film with PET-MAD, 16 runs (124 atoms): 737 to 2,290 s each on 4 vCPUs (AMD EPYC, Intel Xeon).", "relaxation of the sheet on the film with PET-MAD and D3, 16 runs (160 atoms): 264 to 735 s each on 4 vCPUs (AMD EPYC, Intel Xeon).", "r²SCAN+rVV10 relaxation of the stack in our DFT code, 16 runs (160 atoms): 63 to 152 s each on 16 vCPUs (AMD EPYC, Intel Xeon)."]}